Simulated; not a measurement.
{"formula": "Sr2BeSi2O7", "space_group": "P-42_1m", "property": "relaxed structure and formation energy", "method": {"name": "r²SCAN", "program": "dft", "known_error": "On oxides and halides in our tests, it missed measured formation enthalpies by 0.07 eV per atom and volumes by 1% on average. Its competing phases and elements may have used any of our builds. Put on one zero, their energies agreed within 0.13 meV per atom in nine of ten, but about one magnetic run in fifty ended in another state."}, "notes": ["A learned potential took the relaxation's first steps, and DFT finished it. No distortion of lower symmetry was looked for, except any that an order of spins or orbitals brings, so the crystal may be unstable against one.", "The hull is built from a list of measured and predicted phases of these elements, in the same method. Most of those were relaxed by a learned potential and then loosely by DFT, which in a few left the potential's cell as it was.", "A label such as O1 counts that element's sites, in the structure's order.", "The formation energy is relative to fcc Sr (ferromagnetic in r²SCAN, unlike the real metal; the moments lower that metal by about 8 meV per Sr atom), hcp Be, diamond Si and O₂ molecules.", "Our list of phases has no other structure of this formula, so none was compared.", "The gap in r²SCAN is typically 20 to 30% too narrow, by our tests."], "values": {"formation_energy_eV_per_atom": -3.22, "energy_above_hull_meV_per_atom": 2, "cohesive_energy_eV_per_atom": 6.27, "band_gap_eV": 5.71, "gap_is_direct": false, "least_direct_gap_eV": 5.9, "density_g_per_cm3": 3.9, "volume_Å3_per_atom": 12.51, "magnetic_order": "none", "dimensions_of_bonding": 3, "is_polar": false, "nearest_neighbours_Å": {"Si–O": 1.6, "Be–O": 1.68, "Sr–O": 2.44}, "neighbours": {"Sr": "8 O at 2.44 to 2.88 Å", "Be": "4 O at 1.68 Å [BeO₄ tetrahedron, angles 106 to 117°]", "Si": "4 O (1 at 1.60, 2 at 1.64 and 1 at 1.67 Å) [SiO₄ tetrahedron, angles 103 to 116°]", "O1": "2 Si at 1.67 Å (138° apart) and 2 Sr at 2.57 Å", "O2": "1 Si at 1.60 Å and 3 Sr (1 at 2.44 and 2 at 2.58 Å)", "O3": "1 Si at 1.64 Å, 1 Be at 1.68 Å and 2 Sr at 2.55 and 2.88 Å"}, "shortest_distances_of_other_pairs_Å": {"Be–Si": 2.91, "Si–Si": 3.12, "Sr–Si": 3.13, "Sr–Sr": 3.53, "Sr–Be": 3.82}, "lowest_mixture_of_other_formulas": [{"formula": "SrSiO3", "space_group": "C2/c", "share_of_atoms": 0.833, "formation_energy_eV_per_atom": -3.271, "structure_is_from": "the Materials Project"}, {"formula": "BeO", "space_group": "P6_3mc", "share_of_atoms": 0.167, "formation_energy_eV_per_atom": -2.978, "structure_is_from": "the Materials Project"}], "energy_above_that_mixture_meV_per_atom": 2}, "structure": {"cell": {"a": 7.578, "c": 5.228}, "sites": [["Sr", "4e", 0.1645, 0.6645, 0.4899], ["Be", "2a", 0, 0, 0], ["Si", "4e", 0.3545, 0.8545, 0.0353], ["O", "2c", 0, 0.5, 0.8488], ["O", "4e", 0.3603, 0.8603, 0.7293], ["O", "8f", 0.0827, 0.1694, 0.8319]], "relaxed_in": "r²SCAN", "before_relaxation": {"source": "a guess, made by putting other elements into another crystal's structure, and relaxing or resizing it with learned potentials", "space_group": "P-42_1m", "cell": {"a": 7.572, "c": 5.236}, "sites": [["Sr", "4e", 0.164, 0.664, 0.4899], ["Be", "2a", 0, 0, 0], ["Si", "4e", 0.354, 0.854, 0.0351], ["O", "2c", 0, 0.5, 0.8504], ["O", "4e", 0.3593, 0.8593, 0.7298], ["O", "8f", 0.0833, 0.1689, 0.8318]]}}, "notes_on_the_results": {"notes": ["Through its 8 O, Sr shares a face with 1 Sr, edges with 4 Sr and 3 Si, and corners with 4 Be and 3 Si. Through its 4 O, Be shares corners with 8 Sr and 4 Si. Through its 4 O, Si shares edges with 3 Sr, and corners with 3 Sr, 2 Be and 1 Si (Si–O–Si 138°).", "The relaxed crystal is itself among the listed phases, one built by analogy with a form of Sr₂ZnSi₂O₇.", "No moments survive from a start with parallel spins.", "The band gap is indirect, from a point near k = (0.26, 0.26, 0.5) to Γ. The least direct gap lies at Γ. Here k is in the reciprocal axes of the conventional cell."]}, "run_times": {"relaxation_and_ground_state": ["The learned potential PET-MAD, first guess at the structure, which DFT may not use (24 atoms): 17 s on 4 vCPUs (AMD EPYC).", "r²SCAN single point, 2 runs (24 atoms): 33 s (45 k-points, spin-polarised) and 57 s (175 k-points) on 4 vCPUs (Intel Xeon).", "r²SCAN relaxation (24 atoms, 45 k-points, 5 steps): 13 s on 16 vCPUs (AMD EPYC).", "r²SCAN single point with band energies (24 atoms, 45 k-points, bands at 39 k-points): 15 s on 16 vCPUs (Intel Xeon).", "r²SCAN single point with band energies, 2 runs (24 atoms, 45 k-points): 14 s (bands at 11 k-points) and 36 s (bands at 14 k-points) on 4 vCPUs.", "Together these used 18 vCPU-minutes."]}}